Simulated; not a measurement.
{"formula": "LiRh3Cd4", "space_group": "I4/mmm", "property": "relaxed structure and formation energy", "method": {"name": "r²SCAN", "program": "dft", "known_error": "On alloys and other crystals with few anions or none in our tests, it missed measured formation enthalpies by 0.05 eV per atom and volumes by 1.5% on average. Its competing phases and elements may have used any of our builds. Put on one zero, their energies agreed within 0.13 meV per atom in nine of ten, but about one magnetic run in fifty ended in another state."}, "notes": ["A learned potential took the relaxation's first steps, and DFT finished it. No distortion of lower symmetry was looked for, except any that an order of spins or orbitals brings, so the crystal may be unstable against one.", "The hull is built from a list of measured and predicted phases of these elements, in the same method. Most of those were relaxed by a learned potential and then loosely by DFT, which in a few left the potential's cell as it was.", "In our tests the cohesive energies of 22 transition metals missed by 0.4 eV per atom on average, and a compound carries its elements' errors in proportion.", "The states at the Fermi level are averaged over about 0.1 eV.", "A label such as Rh1 counts that element's sites, in the structure's order.", "The formation energy is relative to bcc Li, fcc Rh and hcp Cd."], "structure": {"cell": {"a": 4.524, "c": 12.759}, "sites": [["Li", "2a", 0, 0, 0], ["Rh", "2b", 0, 0, 0.5], ["Rh", "4e", 0, 0, 0.2521], ["Cd", "8g", 0, 0.5, 0.1261]], "relaxed_in": "r²SCAN", "before_relaxation": {"source": "a calculated one from the Alexandria database", "space_group": "I4/mmm", "cell": {"a": 4.577, "c": 12.893}, "sites": [["Li", "2a", 0, 0, 0], ["Rh", "2b", 0, 0, 0.5], ["Rh", "4e", 0, 0, 0.2522], ["Cd", "8g", 0, 0.5, 0.1256]]}}, "values": {"formation_energy_eV_per_atom": -0.235, "energy_above_hull_meV_per_atom": 0, "cohesive_energy_eV_per_atom": 3.01, "band_gap_eV": 0.0, "states_at_fermi_level_per_eV_per_atom": 0.33, "unenhanced_sommerfeld_coefficient_mJ_per_K2_per_mol_of_atoms": 0.79, "density_g_per_cm3": 9.73, "volume_Å3_per_atom": 16.32, "magnetic_order": "none", "dimensions_of_bonding": 3, "is_polar": false, "nearest_neighbours_Å": {"Rh–Cd": 2.74, "Li–Cd": 2.78}, "neighbours": {"Li": "8 Cd at 2.78 Å and 6 Rh (4 at 3.20 and 2 at 3.22 Å)", "Rh1": "8 Cd at 2.78 Å, 2 Rh at 3.16 Å and 4 Li at 3.20 Å", "Rh2": "8 Cd (4 at 2.74 and 4 at 2.78 Å), 5 Rh (1 at 3.16 and 4 at 3.20 Å) and 1 Li at 3.22 Å", "Cd": "6 Rh (2 at 2.74 and 4 at 2.78 Å), 2 Li at 2.78 Å and 6 Cd (1 at 3.16, 4 at 3.20 and 1 at 3.22 Å)"}, "lowest_mixture_of_other_formulas": [{"formula": "LiRhCd2", "space_group": "Fm-3m", "share_of_atoms": 0.5, "formation_energy_eV_per_atom": -0.288, "structure_is_from": "the Materials Project"}, {"formula": "RhCd2", "space_group": "P4/mmm", "share_of_atoms": 0.375, "formation_energy_eV_per_atom": -0.195, "structure_is_by_analogy": true}, {"formula": "Rh", "share_of_atoms": 0.125}], "energy_above_that_mixture_meV_per_atom": -18}, "notes_on_the_results": {"notes": ["Another structure of this formula, one built by analogy with a form of LiMg₃Cd₄, in space group P4/mmm, lies 5 meV per atom below the crystal, which counts as a tie, and has nearly the same volume.", "The relaxed crystal is itself among the listed phases, one from Alexandria.", "No lower state came from starting with parallel spins."]}, "run_times": {"relaxation_and_ground_state": ["The learned potential PET-MAD, first guess at the structure, which DFT may not use (8 atoms): 13 s on 4 vCPUs (AMD EPYC).", "r²SCAN single point, 5 runs (8 atoms): from 6 s (243 k-points, light settings) to 14 s (243 k-points, spin-polarised, light settings) on 4 vCPUs, summing to 50 s.", "r²SCAN relaxation (8 atoms, 256 k-points, 4 steps): 17 s on 4 vCPUs (Intel Xeon Platinum 8259CL).", "r²SCAN single point with band energies (8 atoms, 400 k-points, bands at 172 k-points): 17 s on 4 vCPUs (AMD EPYC).", "Together these used 6.5 vCPU-minutes."]}}